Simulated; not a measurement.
{"formula": "Ca6Pd5Cu", "space_group": "Immm", "property": "orbital make-up of the electronic states", "method": {"name": "r²SCAN, with Löwdin's projections of the states", "program": "our DFT code", "known_error": "In our tests on 61 crystals, our DFT code and VASP agreed within 0.05 eV on a centre and 1 point on a share nine times in ten, but another choice of orbitals often changes a share by 10 to 60% of itself, and typically moves a centre by 0.1 eV, or by 0.3 for an early metal's d and 0.7 for a metal's p."}, "notes": ["Our DFT code projects the states on free atoms' orbitals, made orthogonal by Löwdin's method, and our own script averages over energy, so counts and shares are approximate.", "A shell's centre is the mean energy of the middle 80% of its filled states, over all its element's atoms, and its marks are the means around their 10% and 90% points. Its count includes its share of the bonds, so a formally empty shell has one too.", "Energies are from the Fermi level, and states are counted down to −12 eV. A shell may have gaps between its marks, so its centre is a mean and needn't be a level. Weight in a distant band can pull a mark far out, and the centre too.", "Densities of states are of both spins, and are converged to about 5%, except beside narrow peaks and in dips. Those at the Fermi level are averaged over about 0.1 eV, so beside a steep edge they take in its tail.", "The empty d shell of Ca is projected on for the shares, and not for the counts.", "The d shell of Ca is wide enough to take in part of the neighbours' states, so its weight at the Fermi level can be too high."], "caution": "Some of these results are doubtful; see the notes after them.", "structure": {"cell": {"a": 4.955, "b": 7.025, "c": 14.896}, "sites": [["Ca", "4g", 0, 0.2474, 0], ["Ca", "8l", 0, 0.2512, 0.3319], ["Pd", "2b", 0, 0.5, 0.5], ["Pd", "4i", 0, 0, 0.1662], ["Pd", "4j", 0.5, 0, 0.3353], ["Cu", "2c", 0.5, 0.5, 0]], "relaxed_in": "r²SCAN", "starting_structure": "a calculated one from the Alexandria database"}, "values": {"filled_shells": {"Pd 4d": {"electrons_per_atom": 9.7, "centre_eV": -2.71, "lower_mark_eV": -3.3, "upper_mark_eV": -2.0}, "Cu 3d": {"electrons_per_atom": 9.9, "centre_eV": -2.73, "lower_mark_eV": -3.1, "upper_mark_eV": -2.3}}, "states_at_the_fermi_level_per_eV_per_atom": 0.26, "mean_states_per_eV_per_atom_in_ranges_from_the_fermi_level": {"−1.5 to 0 eV": 0.37, "−0.3 to 0 eV": 0.3, "0 to 0.3 eV": 0.25, "0 to 1.5 eV": 0.49}, "shares_at_the_fermi_level_percent": {"Ca 3d": 41, "Pd 4d": 14, "Cu 3d": 1, "the rest": 44}, "states_at_the_fermi_level_per_eV_per_atom_of_its_element": {"Ca 3d": 0.22, "Pd 4d": 0.09, "Cu 3d": 0.038}}, "ground_state": {"method": "r²SCAN", "program": "our DFT code", "energy_above_hull_meV_per_atom": 48, "magnetic_order": "none"}, "notes_on_the_results": {"notes": ["Within 1.5 eV of the Fermi level the density of states, per eV and atom and averaged over about 0.1 eV, is highest (0.61) at +1.25 eV. Within 1.5 eV of the Fermi level it is lowest (0.24) at +0.15 eV.", "The rest of the states lies in shells that aren't named, such as most elements' outer s, or in no orbital, as between the atoms. At the Fermi level it is so large that the named shells are a poor description. Most metals' empty p shells aren't projected on, so their neighbours' counts and shares take in part of that weight."]}, "run_times": {"this_property": ["Our DFT code, r²SCAN single point with density of states, 2 runs (12 atoms, 8×8×8 k-mesh, 14×14×14 k-mesh for the density of states): 52 to 65 s each on 16 vCPUs (AMD EPYC).", "Of these, the runs added for the analysis of the shells (methods run: r²SCAN) used 17 vCPU-minutes.", "Of these, the runs added for the analysis of the Fermi level (methods run: r²SCAN) used 14 vCPU-minutes.", "A calculation may also rest on runs that weren't added for it."]}}